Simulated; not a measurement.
{"material": "amorphous La₂Si₂O₇", "defect": "Si in place of O", "method": "These results are calculated by density functional theory, in the hybrid HSE06 unless a key names another functional. The film is modelled by 6 periodic cells, with no surface, which were chosen from 8 for a low energy, a wide gap and few dangling bonds. First the learned potential PET-MAD-S 1.6 quenched them from the melt at about 70 K/ps, with springs to keep hot anions from pairing. r²SCAN then aged each by keeping whichever of over 100 local disturbances lowered it, and r²SCAN+rVV10 relaxed it to zero stress. Plain r²SCAN then relaxed its atoms once more. Each site is a random O atom of a cell. The film only relaxes about the defect, and isn't melted or annealed with it, so an impurity that was there during growth may be bonded otherwise. Our plane-wave PAW DFT code relaxed each charge at fixed volume and spin, first in r²SCAN (500 eV) from distorted starts and from the neighbouring charges' structures, and then in HSE06 (450 eV) from the best of those, at Γ. Spin–orbit coupling and zero-point motion are left out. Charged cells have Kumagai and Oba's correction, and vertical levels that of Gake et al., both in our own code, with the film's dielectric constants from perturbation theory in r²SCAN, at Γ in one to three of its cells.", "known_error": "In our tests, mostly on vacancies, H and main-group guests in oxides and nitrides, a site's thermodynamic level in HSE06 moved by 0.05 eV in VASP at the same structures (root mean square), by 0.2 in a cell four times as large, and by 0.2 with 60% more starts, which moved a mean of six sites by 0.1. Most hardly moved, and a few by 1 eV or more. Those starts moved HSE06's vertical levels by 0.4 eV, and formation energies in both HSE06 and r²SCAN by 0.2, apart from two sites in Si₃N₄. Where we compared them, HSE06's gaps of such cells lay from about 1.5 eV under measured ones (SiO₂ and AlN) to about 1 over (Nb₂O₅), so whether a level near an edge is in a real film's gap isn't settled.", "check_against_measurements": "In HSE06, eleven vertical levels in amorphous oxides were 0.9 eV from measured absorption, photoemission and detrapping energies (root mean square), which misses our bar of 0.6, though an absorption also has the attraction that these leave out. The error in a change was 1.2 eV, against 2.1 for predicting none. HSE06's thermodynamic levels in two silicate glasses failed against redox potentials in melts: under 80% of pairs were in order, and changes were worse than predicting none. A melt compensates each charge and these cells don't, and the errors follow the defect's charge, by about 1 eV for each unit.", "definitions": "A level is the Fermi level at which two relaxed charges are equal in energy, whatever barrier lies between them. A vertical level keeps the atoms of its first charge, and has no attraction between electron and hole. Each method's edges are its own highest filled and lowest empty levels of the same cell with nothing added. They can be tail states, and they and the film's own traps can lie on the miscoordinated atoms that a fast quench leaves. U is the level at which a charge gains an electron less that at which it loses one. It is given only at sites where every carrier is on or beside the defect, so its mean needn't be the difference of the mean levels. A carrier counts as spread if under about half of it lies in a sphere of 15 atoms' volume. So small a cell can't hold a shallow, hydrogen-like state. A state with no unpaired electron is spin-restricted. Each method has its own state of each charge, which is the lowest that it found, except that one with a spread carrier has to be 0.7 eV lower to count, and one with a carrier trapped elsewhere 0.5 eV. Charges that weren't tried can be lower, as the film itself can trap further carriers. A bond is any contact within 0.45 Å of the covalent radii's sum that no third atom bridges at over 80°. Formation energies have the Fermi level at the method's own valence edge, and exchange atoms with Si and O₂ molecules. They leave out what the glass itself gained, where undoing the defect shows a gain. An atom's spin or share is that in its Voronoi cell.", "charges_tried": ["+2", "+1", "0", "−1", "−2"], "site": "2 of 6", "place_angstrom": [3.29, 8.36, 8.47], "bonds_of_the_O_that_was_there_in_r2scan": "La at 2.40, La at 2.42, La at 2.43, La at 2.50 Å", "the_host_cells_atoms_by_number_of_bonds_in_r2scan": {"La": {"6": 3, "7": 6, "8": 11}, "O": {"2": 3, "3": 46, "4": 21}, "Si": {"4": 20}}, "structure_before_relaxing_made_from_the_r2scan_host": {"lattice_angstrom": [[11.827, -0.189, -0.436], [-0.199, 11.083, 0.387], [-0.418, 0.364, 11.994]], "positions_angstrom": {"La1": [1.03, 6.84, 3.81], "La2": [10.43, 5.67, 6.01], "La3": [8.43, 5.66, 9.57], "La4": [3.99, 1.27, 1.88], "La5": [2.91, 9.39, 6.31], "La6": [5.82, 4.3, 0.14], "La7": [7.05, 10.59, 5.03], "La8": [8.84, 6.11, 2.24], "La9": [1.8, 6.75, 9.69], "La10": [2.69, 10.22, 9.88], "La11": [7.77, 9.98, 1.3], "La12": [11.55, 1.12, 1.29], "La13": [2.99, 3.25, 8.86], "La14": [9.23, 2.0, 6.92], "La15": [5.1, 6.84, 8.0], "La16": [2.03, 3.06, 4.61], "La17": [10.99, 10.38, 5.57], "La18": [5.8, 3.87, 4.61], "La19": [10.89, 8.59, 11.68], "La20": [8.29, 9.49, 8.28], "O21": [2.77, 7.09, 5.68], "O22": [8.95, 10.99, 6.29], "O23": [1.11, 5.15, 5.8], "O24": [4.07, 0.0, 7.26], "O25": [2.17, 2.31, 6.85], "O26": [2.13, 4.99, 2.81], "O27": [11.23, 2.18, 9.66], "O28": [1.05, 8.43, 1.99], "O29": [6.11, 4.75, 8.75], "O30": [0.45, 8.97, 9.79], "O31": [10.27, 4.05, 8.0], "O32": [6.45, 2.63, 1.75], "O33": [5.21, 0.39, 9.42], "O34": [1.73, 1.18, 9.04], "O35": [5.89, 10.26, 2.7], "O36": [4.79, 6.58, 1.01], "O37": [1.58, 9.41, 4.34], "O38": [9.56, 0.3, 8.83], "O39": [3.09, 4.09, 12.76], "O40": [-0.1, 6.92, 8.24], "O41": [9.83, 8.36, 1.66], "O42": [7.16, 8.4, 6.33], "O43": [2.78, 8.4, 11.36], "O44": [4.95, 7.71, 3.37], "O45": [5.21, 2.36, 7.78], "O46": [7.23, 3.42, 6.64], "O47": [10.95, 10.37, 3.06], "O48": [11.35, 2.41, 3.29], "O49": [6.78, 0.2, 7.2], "O50": [1.0, 4.36, 9.55], "O51": [6.89, 7.72, 9.32], "O52": [4.47, 0.16, -0.29], "O53": [9.88, 7.75, 9.54], "O54": [4.22, 6.35, 10.51], "O55": [8.41, 6.4, 4.69], "O56": [9.17, 1.73, 11.07], "O57": [7.08, 7.73, 1.85], "O58": [10.85, 7.92, 4.13], "O59": [8.65, 9.45, 3.68], "O60": [6.31, 5.38, 2.65], "O61": [6.08, 6.04, 5.99], "O62": [8.91, 3.49, 2.67], "O63": [4.16, 2.32, 3.9], "O64": [11.52, 1.29, 6.61], "O65": [6.67, 1.3, 11.32], "O66": [7.57, 3.89, 11.29], "O67": [4.69, 9.82, 4.89], "O68": [1.9, 2.44, 2.27], "O69": [10.53, 5.81, 0.51], "O70": [3.0, 5.49, 7.84], "O71": [7.98, 9.22, 11.2], "O72": [10.54, 4.64, 10.42], "O73": [7.57, 2.56, 9.08], "O74": [4.69, 2.82, 10.55], "O75": [8.45, 6.34, 7.27], "O76": [5.42, 8.64, 11.3], "O77": [10.81, 5.09, 3.42], "O78": [3.41, 9.66, 2.52], "O79": [0.43, 6.75, 11.61], "O80": [10.78, 11.03, 11.55], "O81": [7.37, 1.86, 4.06], "O82": [1.22, 10.73, 7.26], "O83": [10.42, 8.93, 7.3], "O84": [7.2, 6.57, 11.58], "O85": [9.87, 3.5, 5.2], "O86": [1.48, 11.13, 2.13], "O87": [0.69, 4.02, 0.8], "O88": [3.65, 4.54, 5.53], "O89": [8.69, 1.0, 1.83], "Si90": [10.1, 8.98, 3.14], "Si91": [1.76, 9.68, 2.75], "Si92": [4.15, 7.63, 11.54], "Si93": [7.51, 6.82, 5.98], "Si94": [6.5, 3.36, 8.05], "Si95": [2.63, 5.58, 6.24], "Si96": [6.91, 8.04, 10.94], "Si97": [-0.56, 5.61, 12.13], "Si98": [1.21, 1.16, 7.49], "Si99": [10.27, 0.93, 10.11], "Si100": [11.28, 3.74, 9.22], "Si101": [10.29, 3.56, 3.65], "Si102": [7.83, 2.18, 2.52], "Si103": [4.75, 9.32, 3.36], "Si104": [7.74, 2.42, 10.74], "Si105": [2.14, 3.92, 1.61], "Si106": [5.8, 6.87, 2.28], "Si107": [11.1, 8.06, 8.48], "Si108": [5.38, 0.68, 7.8], "Si109": [5.1, 1.28, 10.8], "Si110": [3.29, 8.36, 8.47]}}, "gap_in_hse06_ev": 5.89, "gap_in_r2scan_ev": 4.62, "levels": [{"charges": "+2/+1", "above_valence_edge_in_hse06_ev": 4.15, "below_conduction_edge_in_hse06_ev": 1.75, "above_valence_edge_in_r2scan_ev": 3.26}, {"charges": "+1/0", "above_valence_edge_in_hse06_ev": 3.83, "below_conduction_edge_in_hse06_ev": 2.07, "above_valence_edge_in_r2scan_ev": 3.23}, {"charges": "0/−1", "above_valence_edge_in_hse06_ev": 4.4, "below_conduction_edge_in_hse06_ev": 1.49, "above_valence_edge_in_r2scan_ev": 3.48}, {"charges": "−1/−2", "above_valence_edge_in_hse06_ev": 4.39, "below_conduction_edge_in_hse06_ev": 1.5, "above_valence_edge_in_r2scan_ev": 3.65}, {"charges": "+2/0", "above_valence_edge_in_hse06_ev": 3.99, "below_conduction_edge_in_hse06_ev": 1.91, "above_valence_edge_in_r2scan_ev": 3.24}, {"charges": "0/−2", "above_valence_edge_in_hse06_ev": 4.4, "below_conduction_edge_in_hse06_ev": 1.5, "above_valence_edge_in_r2scan_ev": 3.56}], "vertical_levels": [{"from_charge": "+1", "to_charge": "+2", "above_valence_edge_in_hse06_ev": 2.72, "below_conduction_edge_in_hse06_ev": 3.18}, {"from_charge": "+1", "to_charge": "0", "above_valence_edge_in_hse06_ev": 5.28, "below_conduction_edge_in_hse06_ev": 0.62}, {"from_charge": "0", "to_charge": "+1", "above_valence_edge_in_hse06_ev": 2.37, "below_conduction_edge_in_hse06_ev": 3.52}, {"from_charge": "0", "to_charge": "−1", "above_valence_edge_in_hse06_ev": 6.25, "below_conduction_edge_in_hse06_ev": -0.36, "notes_on_hse06": ["Here it lies within the conduction band."]}, {"from_charge": "−1", "to_charge": "0", "above_valence_edge_in_hse06_ev": 2.64, "below_conduction_edge_in_hse06_ev": 3.25}, {"from_charge": "−1", "to_charge": "−2", "above_valence_edge_in_hse06_ev": 5.42, "below_conduction_edge_in_hse06_ev": 0.47}, {"from_charge": "−2", "to_charge": "−1", "above_valence_edge_in_hse06_ev": 3.45, "below_conduction_edge_in_hse06_ev": 2.44}], "u_by_charge_in_hse06_ev": {"+1": -0.32, "0": 0.57, "−1": 0.0}, "states_in_hse06": [{"charge": "+2", "unpaired_electrons": 0, "carriers": "on or beside the defect", "lowest_of_the_charges_tried_at_fermi_levels": "below 3.99 eV", "formation_energy_in_r2scan_ev": 1.3, "correction_included_in_hse06_ev": 0.51, "bonds_of_the_added_Si": "O at 1.79, O at 1.86, La at 3.02, La at 3.39 Å", "new_bonds_between_anions": ["O24–Si110 at 1.79 Å", "O82–Si110 at 1.86 Å"], "other_minima": [{"uncorrected_energy_over_this_in_hse06_ev": 0.41, "unpaired_electrons": 2}], "unpaired_electrons_tried_in_either_method": [0, 2], "starts": {"HSE06": 2, "r²SCAN": 15}, "largest_force_ev_per_angstrom": 0.021, "relaxed_positions_of_atoms_that_moved_over_0.15_angstrom": {"La1": [0.8, 6.71, 3.56], "La2": [10.52, 5.59, 6.11], "La3": [8.48, 5.69, 9.71], "La4": [4.14, 1.44, 1.96], "La5": [2.8, 9.6, 5.7], "La8": [8.69, 5.86, 2.19], "La9": [1.75, 6.92, 9.86], "La10": [1.77, 10.73, 11.21], "La13": [3.15, 3.46, 8.64], "La19": [10.62, 8.56, 11.87], "O21": [2.53, 7.3, 5.4], "O24": [4.2, -0.28, 7.18], "O25": [2.31, 2.23, 6.81], "O28": [1.16, 8.61, 2.24], "O29": [5.83, 4.66, 8.63], "O30": [0.33, 8.97, 10.08], "O31": [10.51, 3.94, 7.86], "O34": [1.86, 1.38, 9.14], "O36": [4.88, 6.53, 0.85], "O37": [1.15, 10.67, 4.17], "O40": [-0.14, 6.97, 8.41], "O41": [10.19, 7.58, 2.06], "O42": [7.39, 8.4, 6.38], "O43": [2.8, 8.57, 11.51], "O44": [4.73, 7.75, 3.09], "O45": [5.22, 2.23, 7.69], "O47": [10.62, 10.05, 2.0], "O48": [11.26, 2.29, 3.21], "O50": [1.17, 4.41, 9.53], "O54": [4.19, 6.67, 10.32], "O55": [8.6, 6.38, 4.79], "O58": [11.22, 8.37, 4.27], "O59": [8.82, 9.42, 3.65], "O62": [8.8, 3.42, 2.76], "O63": [4.1, 2.45, 3.98], "O64": [11.68, 1.16, 6.69], "O67": [4.96, 9.52, 5.0], "O69": [10.27, 5.58, 0.28], "O70": [2.93, 5.92, 7.76], "O71": [8.12, 9.05, 11.47], "O72": [10.67, 4.71, 10.25], "O76": [5.51, 8.78, 11.42], "O77": [10.77, 4.98, 3.32], "O78": [3.31, 9.96, 3.1], "O79": [0.37, 6.79, 11.87], "O80": [10.95, 11.0, 11.29], "O81": [7.14, 1.84, 4.06], "O82": [1.5, 10.65, 7.52], "O83": [10.47, 9.05, 7.49], "O86": [1.63, 11.13, 1.55], "O88": [3.58, 4.73, 5.6], "O89": [8.52, 0.97, 1.92], "Si90": [10.22, 8.86, 3.07], "Si91": [1.66, 10.05, 2.74], "Si92": [4.19, 7.81, 11.51], "Si93": [7.67, 6.81, 6.05], "Si95": [2.53, 5.85, 6.16], "Si98": [1.38, 1.16, 7.61], "Si100": [11.46, 3.75, 9.15], "Si102": [7.68, 2.16, 2.57], "Si107": [11.05, 8.11, 8.65], "Si110": [2.84, 9.84, 8.53]}}, {"charge": "+1", "unpaired_electrons": 1, "carriers": "on or beside the defect", "formation_energy_in_r2scan_ev": 4.56, "correction_included_in_hse06_ev": 0.13, "bonds_of_the_added_Si": "O at 1.81, La at 3.15, La at 3.16, La at 3.33 Å", "new_bonds_between_anions": ["O24–Si110 at 1.81 Å"], "atoms_with_most_spin": [{"atom": "Si110", "spin": 0.63}], "other_minima": [{"uncorrected_energy_over_this_in_hse06_ev": 0.86, "unpaired_electrons": 3}], "unpaired_electrons_tried_in_either_method": [1, 3], "starts": {"HSE06": 2, "r²SCAN": 28}, "largest_force_ev_per_angstrom": 0.04, "relaxed_positions_of_atoms_that_moved_over_0.15_angstrom": {"La1": [0.76, 6.71, 3.57], "La2": [10.51, 5.55, 6.1], "La4": [4.13, 1.4, 1.95], "La5": [2.78, 9.6, 5.89], "La6": [5.75, 4.28, 0.0], "La8": [8.69, 5.8, 2.17], "La9": [1.74, 6.9, 9.85], "La10": [1.86, 10.63, 11.08], "La12": [11.69, 0.97, 1.26], "La13": [3.1, 3.42, 8.69], "La18": [5.71, 3.96, 4.74], "La19": [10.6, 8.56, 11.87], "O21": [2.46, 7.31, 5.45], "O23": [1.02, 5.26, 5.75], "O24": [4.19, -0.24, 7.26], "O28": [1.11, 8.58, 2.18], "O29": [5.88, 4.66, 8.73], "O30": [0.34, 8.96, 10.07], "O31": [10.45, 3.97, 7.88], "O33": [5.42, 0.4, 9.41], "O34": [1.89, 1.22, 9.0], "O35": [5.72, 10.27, 2.72], "O36": [4.88, 6.49, 0.92], "O37": [0.91, 10.82, 3.85], "O40": [-0.13, 7.0, 8.38], "O41": [10.24, 7.48, 2.12], "O42": [7.41, 8.41, 6.33], "O43": [2.77, 8.47, 11.6], "O44": [4.72, 7.71, 3.16], "O47": [10.45, 9.93, 1.85], "O48": [11.24, 2.2, 3.24], "O54": [4.17, 6.58, 10.4], "O55": [8.63, 6.37, 4.78], "O57": [7.09, 7.68, 2.0], "O58": [11.25, 8.44, 4.24], "O59": [8.81, 9.36, 3.67], "O60": [6.2, 5.36, 2.77], "O61": [6.2, 6.13, 5.97], "O62": [8.79, 3.35, 2.74], "O63": [4.07, 2.42, 3.98], "O64": [11.54, 1.27, 6.78], "O67": [4.96, 9.53, 5.07], "O69": [10.26, 5.57, 0.27], "O70": [2.91, 5.87, 7.76], "O71": [8.11, 9.0, 11.53], "O72": [10.63, 4.67, 10.25], "O76": [5.5, 8.72, 11.47], "O77": [10.78, 4.9, 3.3], "O78": [3.2, 9.86, 3.28], "O79": [0.36, 6.75, 11.83], "O80": [10.98, 11.0, 11.3], "O81": [7.05, 1.91, 4.13], "O82": [1.31, 10.93, 7.0], "O83": [10.5, 9.11, 7.46], "O84": [7.07, 6.48, 11.63], "O86": [1.8, 11.04, 1.42], "O88": [3.56, 4.77, 5.54], "O89": [8.38, 0.84, 2.13], "Si90": [10.19, 8.81, 3.05], "Si91": [1.66, 10.01, 2.66], "Si93": [7.68, 6.82, 6.02], "Si95": [2.5, 5.84, 6.16], "Si100": [11.41, 3.73, 9.14], "Si101": [10.23, 3.39, 3.63], "Si102": [7.61, 2.15, 2.63], "Si107": [11.06, 8.14, 8.61], "Si110": [3.56, 9.44, 8.71]}}, {"charge": "0", "unpaired_electrons": 0, "carriers": "on or beside the defect", "lowest_of_the_charges_tried_at_fermi_levels": "above 3.99 eV and below 4.40 eV", "formation_energy_in_r2scan_ev": 7.79, "bonds_of_the_added_Si": "O at 1.89, Si at 2.30, La at 2.98, La at 3.13, La at 3.16 Å", "new_bonds_between_anions": ["O43–Si110 at 1.89 Å"], "other_minima": [{"uncorrected_energy_over_this_in_hse06_ev": 0.48, "unpaired_electrons": 0}, {"uncorrected_energy_over_this_in_hse06_ev": 0.75, "unpaired_electrons": 2}], "unpaired_electrons_tried_in_either_method": [0, 2], "starts": {"HSE06": 3, "r²SCAN": 23}, "largest_force_ev_per_angstrom": 0.033, "relaxed_positions_of_atoms_that_moved_over_0.15_angstrom": {"La1": [0.74, 6.83, 3.37], "La2": [10.54, 5.8, 5.95], "La3": [8.49, 5.53, 9.46], "La4": [4.17, 1.38, 2.09], "La5": [2.94, 9.62, 6.05], "La7": [6.8, 10.49, 5.11], "La10": [1.7, 10.71, 10.94], "La12": [11.69, 1.06, 1.4], "La13": [3.04, 3.17, 8.62], "La16": [2.02, 3.33, 4.59], "La17": [10.66, 10.43, 5.61], "La18": [5.75, 3.88, 4.83], "La19": [10.6, 8.47, 11.65], "O21": [3.42, 7.39, 6.19], "O22": [8.56, 11.01, 6.47], "O23": [1.24, 5.82, 5.63], "O24": [5.01, -0.37, 6.66], "O25": [1.94, 2.43, 6.71], "O27": [11.14, 2.21, 9.91], "O28": [1.0, 8.54, 1.56], "O29": [6.37, 4.86, 8.74], "O30": [0.28, 8.98, 10.05], "O31": [10.25, 4.04, 8.16], "O33": [4.58, 0.94, 9.13], "O34": [1.54, 1.08, 8.82], "O35": [5.89, 10.3, 2.41], "O36": [4.73, 6.8, 1.02], "O37": [1.85, 8.95, 3.95], "O38": [9.77, 0.22, 8.78], "O39": [3.22, 4.05, 12.89], "O41": [9.82, 8.29, 1.8], "O43": [3.12, 8.68, 10.95], "O44": [5.04, 7.89, 3.41], "O45": [4.98, 3.1, 7.38], "O49": [6.73, -0.49, 8.65], "O51": [7.02, 7.55, 9.41], "O52": [4.12, 0.51, -0.38], "O56": [8.89, 1.4, 10.95], "O59": [8.68, 9.57, 3.82], "O62": [8.82, 3.45, 2.83], "O63": [4.1, 2.49, 4.02], "O64": [11.35, 1.23, 6.55], "O65": [6.36, 1.24, 11.16], "O66": [7.54, 3.72, 11.2], "O67": [4.3, 10.33, 4.27], "O69": [10.84, 5.79, 0.8], "O71": [8.22, 9.05, 11.27], "O73": [7.34, 2.44, 8.96], "O74": [4.62, 3.09, 10.51], "O75": [8.6, 6.39, 7.18], "O76": [5.69, 8.63, 11.41], "O78": [3.47, 9.39, 1.91], "O81": [7.24, 1.66, 4.0], "O82": [1.15, 10.95, 6.7], "O84": [7.39, 6.48, 11.72], "O85": [9.96, 3.53, 5.31], "O86": [1.65, 11.09, 2.14], "O87": [0.83, 3.9, 0.72], "O88": [3.61, 4.84, 5.39], "Si91": [1.91, 9.54, 2.45], "Si92": [4.34, 7.73, 11.49], "Si94": [6.43, 3.45, 7.94], "Si95": [2.76, 5.92, 6.24], "Si96": [7.11, 7.91, 11.0], "Si97": [-0.42, 5.57, 12.22], "Si98": [1.08, 1.16, 7.26], "Si103": [4.67, 9.42, 2.99], "Si104": [7.54, 2.25, 10.6], "Si108": [5.18, -0.41, 8.28], "Si109": [4.81, 1.5, 10.65], "Si110": [3.4, 9.07, 9.12]}}, {"charge": "−1", "unpaired_electrons": 1, "carriers": "on or beside the defect", "formation_energy_in_r2scan_ev": 11.26, "correction_included_in_hse06_ev": 0.08, "bonds_of_the_added_Si": "Si at 2.29, La at 2.91, La at 3.04, La at 3.05, La at 3.10 Å", "atoms_with_most_spin": [{"atom": "Si110", "spin": 0.64}, {"atom": "La5", "spin": 0.12, "from_the_added_atom_angstrom": 2.9, "bonds": "O at 2.31, O at 2.33, O at 2.40, O at 2.41, O at 2.51, Si at 2.91 Å"}], "unpaired_electrons_tried_in_either_method": [1], "starts": {"HSE06": 1, "r²SCAN": 24}, "largest_force_ev_per_angstrom": 0.023, "relaxed_positions_of_atoms_that_moved_over_0.15_angstrom": {"La4": [4.16, 1.43, 2.0], "La5": [3.05, 9.71, 5.96], "La7": [6.83, 10.57, 5.06], "La10": [1.94, 10.52, 10.91], "La13": [3.04, 3.19, 8.64], "La15": [5.22, 6.68, 7.98], "La16": [1.97, 3.25, 4.59], "La17": [10.73, 10.41, 5.56], "La18": [5.72, 3.88, 4.85], "La19": [10.63, 8.46, 11.67], "O21": [2.67, 7.35, 5.7], "O22": [8.64, 11.02, 6.38], "O23": [1.05, 5.37, 5.8], "O24": [5.17, 0.04, 6.39], "O25": [2.03, 2.37, 6.73], "O28": [0.96, 8.44, 1.72], "O29": [6.5, 4.87, 8.79], "O30": [0.33, 8.95, 9.99], "O33": [4.65, 0.99, 9.01], "O34": [1.65, 0.99, 8.82], "O35": [5.9, 10.3, 2.28], "O37": [1.81, 9.31, 3.95], "O38": [9.7, 0.19, 8.74], "O44": [5.01, 7.91, 3.37], "O45": [5.01, 3.29, 7.41], "O46": [7.39, 3.43, 6.6], "O49": [6.74, -0.44, 8.44], "O51": [6.92, 7.59, 9.41], "O52": [4.25, 0.46, -0.46], "O56": [8.99, 1.5, 10.91], "O58": [10.94, 8.04, 4.17], "O59": [8.74, 9.6, 3.76], "O60": [6.31, 5.45, 2.84], "O63": [4.09, 2.51, 3.95], "O65": [6.44, 1.23, 11.07], "O66": [7.56, 3.75, 11.19], "O67": [4.39, 10.38, 4.18], "O70": [2.95, 5.67, 7.83], "O71": [8.1, 9.03, 11.28], "O73": [7.4, 2.46, 8.93], "O74": [4.65, 3.08, 10.48], "O78": [3.43, 9.43, 1.9], "O81": [7.26, 1.73, 3.95], "O82": [1.22, 10.92, 6.68], "O86": [1.59, 11.09, 1.8], "O88": [3.54, 4.83, 5.44], "Si91": [1.85, 9.62, 2.37], "Si94": [6.5, 3.49, 7.94], "Si95": [2.56, 5.83, 6.25], "Si98": [1.16, 1.11, 7.28], "Si103": [4.69, 9.45, 2.91], "Si104": [7.6, 2.29, 10.57], "Si108": [5.23, -0.26, 7.99], "Si109": [4.9, 1.48, 10.55], "Si110": [3.56, 9.1, 8.76]}}, {"charge": "−2", "unpaired_electrons": 0, "lowest_of_the_charges_tried_at_fermi_levels": "above 4.40 eV", "formation_energy_in_r2scan_ev": 14.91, "correction_included_in_hse06_ev": 0.36, "bonds_of_the_added_Si": "Si at 2.24, La at 2.88, La at 2.89, La at 2.91, La at 3.06 Å", "unpaired_electrons_tried_in_either_method": [0], "starts": {"HSE06": 1, "r²SCAN": 12}, "largest_force_ev_per_angstrom": 0.016, "relaxed_positions_of_atoms_that_moved_over_0.15_angstrom": {"La3": [8.57, 5.71, 9.61], "La4": [4.15, 1.37, 1.99], "La5": [2.84, 9.73, 5.97], "La7": [6.52, 10.81, 5.51], "La10": [2.23, 10.45, 10.68], "La11": [7.91, 9.96, 1.45], "La14": [9.22, 2.06, 7.11], "La15": [5.22, 6.65, 8.0], "La16": [2.0, 3.23, 4.6], "La17": [10.62, 10.57, 5.51], "La18": [5.71, 3.93, 4.82], "La19": [10.68, 8.52, 11.66], "O21": [2.61, 7.32, 5.64], "O22": [8.64, 11.15, 6.39], "O23": [1.04, 5.34, 5.76], "O24": [4.65, 0.34, 6.37], "O25": [1.85, 2.62, 6.82], "O28": [1.02, 8.43, 1.64], "O29": [6.62, 4.92, 8.77], "O30": [0.37, 9.05, 9.96], "O33": [4.65, 0.93, 9.1], "O34": [1.7, 1.02, 8.75], "O35": [5.89, 10.29, 2.34], "O37": [1.81, 9.24, 3.89], "O40": [-0.04, 7.06, 8.24], "O41": [9.9, 8.21, 1.8], "O43": [2.76, 8.29, 11.53], "O45": [4.96, 3.39, 7.55], "O47": [11.1, 10.32, 2.97], "O49": [6.67, -0.23, 7.72], "O51": [6.97, 7.65, 9.45], "O52": [4.3, 0.49, -0.4], "O55": [8.53, 6.5, 4.67], "O56": [9.04, 1.67, 10.98], "O58": [11.02, 7.97, 4.24], "O59": [8.84, 9.56, 3.78], "O60": [6.3, 5.4, 2.81], "O61": [6.23, 6.07, 5.97], "O62": [8.82, 3.45, 2.8], "O63": [4.11, 2.51, 3.93], "O64": [11.33, 1.24, 6.69], "O65": [6.5, 1.24, 11.09], "O67": [4.4, 10.26, 4.3], "O70": [2.92, 5.68, 7.81], "O71": [8.1, 9.1, 11.36], "O72": [10.54, 4.51, 10.51], "O73": [7.39, 2.49, 8.98], "O74": [4.71, 3.09, 10.49], "O75": [8.57, 6.55, 7.24], "O76": [5.51, 8.61, 11.46], "O78": [3.49, 9.47, 1.93], "O81": [7.18, 1.74, 3.99], "O82": [1.14, 11.21, 6.49], "O83": [10.52, 9.13, 7.33], "O84": [7.26, 6.52, 11.71], "O86": [1.61, 11.11, 1.85], "O88": [3.56, 4.83, 5.43], "Si91": [1.89, 9.61, 2.33], "Si93": [7.61, 6.93, 5.94], "Si94": [6.49, 3.51, 7.98], "Si95": [2.54, 5.83, 6.22], "Si98": [1.1, 1.24, 7.27], "Si103": [4.72, 9.4, 2.97], "Si104": [7.62, 2.36, 10.63], "Si108": [5.05, -0.2, 7.87], "Si109": [4.95, 1.5, 10.6], "Si110": [3.7, 9.0, 8.65]}}]}